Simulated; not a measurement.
{"formula": "La2CrO6", "space_group": "C2/c", "property": "refractive index and optical absorption", "method": {"name": "r²SCAN by independent particles, moved to HSE06's gap, without excitons, local fields, phonons or spin–orbit coupling", "program": "dft", "known_error": "In our tests on 54 crystals with direct gaps over 1.2 eV, it missed the refractive index measured below the gap by 3% on average, while Abbe numbers were about a quarter too high, and absorption near the edge was often only half the measured."}, "notes": ["r²SCAN misplaces the f levels of La, so the transitions from or to them are unreliable.", "The chromate ion also absorbs light below this gap, by an excitation within the ion, so the gap is no edge of absorption. The onsets and the Abbe number are then too high, and the index too low.", "The onsets share the error of HSE06's gap. We have no test on chromates, and in our tests on 35 oxides of other early transition metals with wide gaps, HSE06 lay 1.0 eV above the measured edge of absorption on average.", "Coordinates of k are in the reciprocal axes of the conventional cell.", "The remaining notes are on the crystal's structure and ground state.", "The gap in r²SCAN is typically 20 to 30% too narrow, by our tests."], "structure": {"cell": {"a": 14.443, "b": 4.403, "c": 8.448, "beta": 107.28}, "sites": [["La", "8f", 0.1697, 0.0076, 0.0847], ["Cr", "4e", 0, 0.4579, 0.25], ["O", "8f", 0.0013, 0.2366, 0.4074], ["O", "8f", 0.0977, 0.3332, 0.7975], ["O", "8f", 0.2437, 0.4791, 0.622]], "relaxed_in": "r²SCAN", "starting_structure": "a measured one from the Crystallography Open Database"}, "values": {"refractive_index_at_long_wavelengths": 2.18, "electronic_permittivity": 4.75, "refractive_index_at_589_nm": 2.27, "refractive_index_at_589_nm_by_polarisation": {"at 4° from c": 2.25, "along b": 2.28, "nearly perpendicular to the bc plane": 2.29}, "birefringence_at_long_wavelengths": 0.022, "birefringence_at_589_nm": 0.034, "abbe_number": 16, "onset_of_direct_absorption_at_1_per_μm_eV": 3.36, "onset_above_band_gap_eV": 0.06, "onset_of_direct_absorption_at_10_per_μm_eV": 3.69, "direct_absorption_at_589_nm_per_μm": 0, "efficiency_of_an_ideal_solar_cell_0.5_μm_thick_by_direct_absorption_percent": 1.9}, "ground_state": {"method": "r²SCAN", "program": "dft", "energy_above_hull_meV_per_atom": 0, "magnetic_order": "none"}, "notes_on_the_results": {"notes": ["Every transition is moved up by 1.04 eV, which makes the least direct gap 3.31 eV, as in HSE06. That is also its band gap, to within 0.02 eV.", "The transition across r²SCAN's least direct gap, at the zone-boundary point k = (1, 0, 0), is weak: its Kane energy 2|p|²/m is 0.03 eV, as a mean over polarisations. No transition at that point up to 3.0 eV higher has a mean Kane energy of 1 eV.", "The polarisations' onsets lie close together: their spread, from where one reaches 1 per μm to where all do, is 0.06 eV.", "Up to 10 eV, the mean ε₂, smoothed, has 6 peaks, of which the lowest in energy and the most prominent are 3.8 at 4.5 eV, 3.9 at 5.2 eV, 3.4 at 5.9 eV and 5.6 at 8.1 eV."]}, "run_times": {"this_property": ["HSE06 single point with band energies (18 atoms, 36 k-points, bands at 4 k-points): 2.4 min on 16 vCPUs (AMD EPYC).", "r²SCAN single point with independent-particle optics, 2 runs (18 atoms, 80 k-points): 17 s (1 k-point for the optics, 85 empty bands) and 5.4 min (113 empty bands) on 4 vCPUs (AMD EPYC).", "Together these used 61 vCPU-minutes."]}}